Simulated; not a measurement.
{"formula": "Y6AuTe2", "space_group": "Pnma", "property": "Bader charges", "method": {"name": "r²SCAN+rVV10, with Bader's analysis of the density", "program": "our DFT code", "known_error": "In our tests on over 100 crystals, our DFT code's and VASP's mean charges of an element differed by 0.01 e in the median, and by about 0.3 e at most, in perchlorates, where our DFT code's match a calculation with all the electrons."}, "notes": ["Sites are numbered by element in the order of the structure's list, and are given only where an element's atoms differ by 0.05 e or more.", "A Bader charge is not an oxidation state: in a salt it's usually smaller, and in an alloy it also counts how the atoms share the space.", "Our own script averages the atoms' charges, and gives any maximum of the density on a bond between two like atoms of a non-metal or metalloid to those atoms.", "Electrons between the atoms, as in an electride, count as an atom's unless the density has a maximum there.", "The values leave out spin–orbit coupling."], "caution": "The crystal's structure or ground state is in some doubt; see the notes after the results.", "structure": {"cell": {"a": 21.76, "b": 4.069, "c": 11.573}, "sites": [["Y", "4c", 0.0055, 0.25, 0.113], ["Y", "4c", 0.11, 0.25, 0.8083], ["Y", "4c", 0.1595, 0.25, 0.5279], ["Y", "4c", 0.2647, 0.25, 0.2447], ["Y", "4c", 0.358, 0.25, 0.5645], ["Y", "4c", 0.4737, 0.25, 0.8787], ["Au", "4c", 0.4247, 0.25, 0.1285], ["Te", "4c", 0.124, 0.25, 0.268], ["Te", "4c", 0.236, 0.25, 0.9589]], "relaxed_in": "r²SCAN+rVV10", "starting_structure": "a calculated one from the Materials Cloud three-dimensional crystals database, as copied in the data set Massive Atomic Diversity"}, "values": {"mean_charges_e": {"Y": 1.03, "Au": -2.82, "Te": -1.67}, "charges_of_unlike_sites_e": {"Y1": 0.35, "Y2": 0.97, "Y3": 1.21, "Y4": 1.2, "Y5": 0.84, "Y6": 1.59, "Te1": -1.64, "Te2": -1.7}, "mean_basin_volumes_Å3": {"Y": 22.8, "Au": 40.1, "Te": 39.7}}, "ground_state": {"method": "r²SCAN+rVV10", "program": "our DFT code", "energy_above_hull_meV_per_atom": 0, "magnetic_order": "ferromagnetic"}, "notes_on_the_results": {"notes": ["The remaining notes are on the crystal's structure and ground state.", "Learned potentials relaxed some other structures of this formula and put them higher, and DFT didn't calculate them, so one may still be lower.", "DFT often gives a metal weak moments that the real one lacks, so this one's may not be real."]}, "run_times": {"this_property": ["Our DFT code, r²SCAN+rVV10 single point with Bader charges (36 atoms, 96 k-points, spin-polarised): 6.0 min on 16 vCPUs (AMD EPYC)."]}}